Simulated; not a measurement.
{"formula": "Zn3BeTe4", "space_group": "P-43m", "property": "point defect", "of": {"defect": "Be on Zn's site"}, "method": {"name": "r²SCAN+rVV10 supercell at one k-point, searched from several starting structures in PBEsol, corrected for its size, and set against HSE06's band edges", "program": "VASP 6.6.1, with our DFT code for the band edges and the permittivity, and pydefect 0.10.1 for the correction"}, "notes": ["Charges from +2 to −2 were calculated, in a supercell of 48 atoms whose images lie 10.3 Å apart. There, at one mean-value k-point, away from Γ, VASP relaxed 14 defect structures with PBEsol, and then, with r²SCAN+rVV10, the best at each charge that the defect held. A relaxation stops, often at its first step in the second functional, once it is predicted to gain under 4 meV more in the first or 8 meV in the second, and that gain is counted. One that runs out of steps may have up to 50 meV left. The size correction (after Kumagai and Oba) uses a static permittivity of 9.8.", "An electron that might trap itself beside it wasn't sought. Only the nearest neighbours are listed, so longer bonds may be left out. HSE06 often makes so wide a gap too narrow, by a few tenths of an eV or, in the widest, by over 2 eV, so levels may lie further from one edge or both than is given, and one just inside the true gap may be missed. The edges' error also passes into the formation energies of charged states, and of those with a shallow or localised carrier.", "The remaining notes are on the crystal's structure and ground state.", "The gap in r²SCAN+rVV10 is typically 20 to 30% too narrow, by our tests.", "With spin–orbit coupling a gap in r²SCAN+rVV10 is usually too narrow, so it needn't be nearer the real one than the gap without."], "values": {"host_band_gap_eV": 2.78, "stable_charges": [0], "transition_levels": [], "formation_energy_with_fermi_level_at_valence_band_top_eV": {"0": 0.04}, "formation_energy_with_fermi_level_in_mid_gap_eV": 0.04, "growth_for_these_energies": {"favours_the_defect": "most", "chemical_potentials_from_elements_at_0_K_eV": {"Be": 0.0, "Zn": -0.15}, "in_equilibrium_with": ["the phases into which the crystal would decompose, in its place", "solid BeTe from the Materials Project", "solid ZnTe from the Materials Project"]}}, "structure": {"cell": {"a": 5.972}, "sites": [["Zn", "3c", 0, 0.5, 0.5], ["Be", "1a", 0, 0, 0], ["Te", "4e", 0.2393, 0.2393, 0.2393]], "relaxed_in": "r²SCAN+rVV10", "starting_structure": "a calculated one, made by putting other elements into a structure from the Materials Project or the Crystallography Open Database and relaxing it with the learned potential PET-OMat"}, "ground_state": {"method": "r²SCAN+rVV10", "program": "our DFT code", "energy_above_hull_meV_per_atom": 12, "magnetic_order": "none"}, "notes_on_the_results": {"notes": ["Aligned by the mean electrostatic potential, HSE06's valence-band top lies 0.26 eV below r²SCAN+rVV10's, and its conduction-band bottom 0.24 eV above r²SCAN+rVV10's, whose gap is 2.28 eV with the supercell's settings. These values leave out spin–orbit coupling, which narrows the ground state's gap by 0.28 eV. Unless it is said below, a deep level stays put while those edges move, so its depth changes by that edge's shift.", "The defect is neutral at every Fermi level, with no level in the gap.", "At a charge of 0, it has 4 Te at 2.48 Å, where Zn had 4 Te at 2.63 Å.", "These energies put the crystal 12 meV per atom above its competing phases of other formulas, which is within the functional's error, so it is taken as level with them, which narrows the chemical potentials' range or fixes them."], "on_the_method": {"known_error": "This sort of defect wasn't checked systematically, but donors' levels deeper than 0.1 eV were 0.4 eV from measured ones on average, and anion vacancies' 0.6 eV; formation energies were 0.5 eV off for Schottky and Frenkel pairs, nearly all in halides, and a like calculation of neutral oxygen vacancies was 0.8 eV off."}}, "run_times": {"this_property": ["Our DFT code, r²SCAN single point, 2 runs (8 atoms): 6 s (54 k-points) and 8 s (256 k-points) on 4 vCPUs (AMD EPYC).", "Our DFT code, r²SCAN single point with band energies, 2 runs (8 atoms, 54 k-points): 5 s (bands at 4 k-points) and 8 s (bands at 19 k-points) on 4 vCPUs (AMD EPYC).", "Our DFT code, HSE06 single point (8 atoms, 54 k-points): 18 s on 16 vCPUs (AMD EPYC).", "Our DFT code, r²SCAN single point with band energies (8 atoms, 5×5×5 k-mesh, bands at 4 k-points): 9 s on 4 vCPUs (AMD EPYC).", "Our DFT code, r²SCAN DFPT Γ-point phonons, permittivity and Born charges with their ground state (8 atoms, 5×5×5 k-mesh, further k-points of its own for the field's response): 93 s on 4 vCPUs (Intel Xeon Platinum 8124M).", "pydefect, finite-size charge corrections, 11 runs: 2 s each on 4 vCPUs (Intel Xeon), summing to 22 s.", "Its runs, timed or not, include those on the perfect crystal, and any on an element, but not those behind its hull of competing phases."]}}